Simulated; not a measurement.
{"formula": "K2SrP4O12", "space_group": "I-4", "property": "phonon spectrum", "method": {"name": "harmonic phonons by finite displacements in r²SCAN", "program": "The DFT code for the forces and phonopy 4.13 for the interpolation, with our own scripts for the force constants and sums", "known_error": "In our tests of r²SCAN on insulators without moments, the highest optical frequency at Γ, without any longitudinal shift, was typically 1.3% from the measured one (91 crystals) and the entropy at 298 K 1.2% (62), with nine in ten within about 6 and 4%, but one soft polar mode was 30% too low."}, "notes": ["The force constants are from frozen waves at 4 distinct wavevectors, on a superlattice that is at least 14 Å across.", "The LO–TO splitting is from Born charges and ε∞ found by perturbation theory with r²SCAN.", "The optical frequencies at Γ are without the shift of the longitudinal modes.", "The sums over the modes are given whether or not the crystal survives to each temperature, and leave out anharmonicity and thermal expansion.", "An instability between the calculated wavevectors could be missed, as could a weak one to a uniform strain.", "The Debye temperature is that of a Debye spectrum with the same mean frequency, and can lie far from the usual one, which rests on the sound waves.", "The dispersion's lines are in the reciprocal axes of the conventional cell, and run from Γ up to the wave that doubles the primitive cell. A point with * is interpolated, which is least sure for the lowest branches, and can make a real mode imaginary. At ζ = 0 the longitudinal modes have their shift for that direction.", "Wavevectors q are in the reciprocal axes of the conventional cell.", "The remaining notes are on the crystal's structure and ground state.", "The gap in r²SCAN is typically 20 to 30% too narrow, by our tests."], "values": {"has_imaginary_modes": false, "highest_frequency_cm-1": 1333, "optical_frequencies_at_gamma_cm-1": [67, 67, 99, 100, 127, 127, 130, 131, 137, 137, 153, 155, 155, 155, 168, 181, 181, 197, 197, 289, 289, 313, 335, 346, 346, 365, 367, 403, 403, 440, 484, 497, 508, 508, 554, 554, 579, 591, 658, 711, 711, 799, 861, 950, 950, 990, 1076, 1109, 1109, 1158, 1256, 1271, 1271, 1272], "highest_longitudinal_frequency_at_gamma_cm-1": 1330, "frequencies_at_zone_boundary_cm-1": {"q = (1/2, 0, 1/2)": [55, 59, 68, 73, 93, 97, 101, 114, 123, 130, 133, 135, 141, 148, 154, 156, 164, 168, 178, 182, 197, 205, 293, 297, 308, 331, 345, 349, 363, 370, 402, 405, 434, 482, 499, 508, 535, 552, 561, 578, 591, 660, 712, 715, 805, 861, 951, 985, 1000, 1080, 1107, 1116, 1158, 1262, 1268, 1275, 1308], "q = (1/2, 1/2, 0)": [57, 67, 77, 85, 92, 99, 103, 108, 113, 123, 130, 134, 137, 150, 156, 157, 159, 166, 184, 186, 201, 204, 291, 298, 307, 333, 342, 346, 357, 370, 403, 404, 430, 483, 511, 524, 534, 553, 555, 578, 588, 661, 712, 721, 800, 862, 960, 987, 1004, 1092, 1106, 1114, 1158, 1260, 1264, 1282, 1298], "q = (0, 0, 1)": [63, 63, 71, 71, 97, 108, 108, 111, 114, 130, 130, 132, 148, 148, 151, 158, 169, 173, 179, 179, 192, 211, 295, 295, 306, 338, 346, 346, 368, 370, 402, 402, 440, 478, 497, 510, 510, 555, 555, 578, 593, 664, 709, 709, 813, 862, 962, 962, 993, 1074, 1109, 1109, 1159, 1258, 1258, 1274, 1333]}, "dispersion_cm-1": {"(ζ, 0, 0)": {"ζ = 0": [0, 0, 0, 67, 72, 99, 100, 127, 129, 130, 131, 137, 147, 153, 155, 155, 163, 168, 181, 194, 197, 197, 289, 290, 313, 335, 346, 347, 365, 367, 403, 404, 440, 484, 497, 508, 540, 554, 565, 579, 591, 658, 711, 720, 799, 861, 950, 990, 1013, 1076, 1109, 1127, 1158, 1256, 1271, 1272, 1295], "ζ = 1/2*": [52, 63, 67, 72, 84, 101, 106, 114, 115, 130, 135, 135, 139, 151, 153, 156, 163, 168, 178, 187, 198, 204, 292, 297, 309, 333, 345, 349, 364, 370, 402, 405, 434, 482, 500, 509, 535, 552, 562, 578, 591, 661, 712, 716, 805, 862, 951, 994, 1000, 1079, 1107, 1119, 1159, 1257, 1265, 1276, 1308], "ζ = 1": [63, 63, 71, 71, 97, 108, 108, 111, 114, 130, 130, 132, 148, 148, 151, 158, 169, 173, 179, 179, 192, 211, 295, 295, 306, 338, 346, 346, 368, 370, 402, 402, 440, 478, 497, 510, 510, 555, 555, 578, 593, 664, 709, 709, 813, 862, 962, 962, 993, 1074, 1109, 1109, 1159, 1258, 1258, 1274, 1333]}, "(ζ, ζ, 0)": {"ζ = 0": [0, 0, 0, 67, 72, 99, 100, 127, 129, 130, 131, 137, 147, 153, 155, 155, 163, 168, 181, 194, 197, 197, 289, 290, 313, 335, 346, 347, 365, 367, 403, 404, 440, 484, 497, 508, 540, 554, 565, 579, 591, 658, 711, 720, 799, 861, 950, 990, 1013, 1076, 1109, 1127, 1158, 1256, 1271, 1272, 1295], "ζ = 1/4*": [42, 45, 66, 68, 75, 100, 103, 115, 118, 129, 134, 140, 141, 146, 155, 157, 161, 170, 179, 191, 198, 202, 290, 294, 311, 334, 345, 346, 360, 369, 403, 404, 435, 483, 501, 516, 539, 553, 560, 578, 590, 659, 713, 720, 799, 861, 955, 989, 1008, 1084, 1108, 1120, 1159, 1257, 1270, 1276, 1297], "ζ = 1/2": [57, 67, 77, 85, 92, 99, 103, 108, 113, 123, 130, 134, 137, 150, 156, 157, 159, 166, 184, 186, 201, 204, 291, 298, 307, 333, 342, 346, 357, 370, 403, 404, 430, 483, 511, 524, 534, 553, 555, 578, 588, 661, 712, 721, 800, 862, 960, 987, 1004, 1092, 1106, 1114, 1158, 1260, 1264, 1282, 1298]}, "(0, 0, ζ)": {"ζ = 0": [0, 0, 0, 67, 67, 99, 103, 127, 127, 131, 137, 137, 140, 153, 155, 155, 157, 181, 181, 195, 197, 216, 289, 289, 313, 335, 346, 346, 365, 367, 403, 403, 440, 484, 500, 508, 508, 554, 554, 579, 592, 658, 711, 711, 812, 861, 950, 950, 996, 1084, 1109, 1109, 1158, 1256, 1271, 1271, 1330], "ζ = 1/2*": [42, 42, 70, 70, 72, 95, 118, 118, 118, 125, 133, 133, 145, 152, 152, 154, 159, 181, 181, 191, 194, 211, 292, 292, 310, 337, 346, 346, 367, 369, 402, 402, 440, 481, 498, 509, 509, 554, 554, 579, 592, 661, 710, 710, 812, 861, 955, 955, 994, 1078, 1109, 1109, 1159, 1266, 1266, 1266, 1332], "ζ = 1": [63, 63, 71, 71, 97, 108, 108, 111, 114, 130, 130, 132, 148, 148, 151, 158, 169, 173, 179, 179, 192, 211, 295, 295, 306, 338, 346, 346, 368, 370, 402, 402, 440, 478, 497, 510, 510, 555, 555, 578, 593, 664, 709, 709, 813, 862, 962, 962, 993, 1074, 1109, 1109, 1159, 1258, 1258, 1274, 1333]}}, "density_of_states": {"bin_width_cm-1": 100, "percent_of_modes": [10, 26, 5, 11, 8, 11, 2, 4, 3, 4, 3, 5, 6, 1]}, "mean_frequency_cm-1": 480, "mean_frequency_by_element_cm-1": {"K": 111, "Sr": 142, "P": 633, "O": 518}, "debye_temperature_of_the_mean_frequency_K": 920, "widest_gap_cm-1": 97, "branch_groups": [{"branches": 22, "range_cm-1": [0, 216], "kinetic_energy_percent": {"O": 46, "K": 27, "Sr": 13, "P": 13}}, {"branches": 2, "range_cm-1": [289, 299], "kinetic_energy_percent": {"O": 95}}, {"branches": 1, "range_cm-1": [306, 313], "kinetic_energy_percent": {"O": 96}}, {"branches": 3, "range_cm-1": [330, 349], "kinetic_energy_percent": {"O": 88, "P": 12}}, {"branches": 2, "range_cm-1": [357, 370], "kinetic_energy_percent": {"O": 77, "P": 22}}, {"branches": 2, "range_cm-1": [402, 405], "kinetic_energy_percent": {"O": 83, "P": 17}}, {"branches": 1, "range_cm-1": [429, 440], "kinetic_energy_percent": {"O": 73, "P": 27}}, {"branches": 1, "range_cm-1": [478, 484], "kinetic_energy_percent": {"O": 65, "P": 35}}, {"branches": 3, "range_cm-1": [497, 540], "kinetic_energy_percent": {"O": 74, "P": 26}}, {"branches": 2, "range_cm-1": [552, 565], "kinetic_energy_percent": {"O": 69, "P": 31}}, {"branches": 1, "range_cm-1": [578, 579], "kinetic_energy_percent": {"O": 97}}, {"branches": 1, "range_cm-1": [588, 593], "kinetic_energy_percent": {"O": 73, "P": 27}}, {"branches": 1, "range_cm-1": [658, 664], "kinetic_energy_percent": {"O": 56, "P": 44}}, {"branches": 2, "range_cm-1": [709, 721], "kinetic_energy_percent": {"P": 51, "O": 49}}, {"branches": 1, "range_cm-1": [798, 813], "kinetic_energy_percent": {"P": 61, "O": 39}}, {"branches": 1, "range_cm-1": [861, 862], "kinetic_energy_percent": {"O": 89, "P": 11}}, {"branches": 3, "range_cm-1": [950, 1013], "kinetic_energy_percent": {"O": 84, "P": 16}}, {"branches": 1, "range_cm-1": [1074, 1092], "kinetic_energy_percent": {"O": 77, "P": 23}}, {"branches": 2, "range_cm-1": [1106, 1127], "kinetic_energy_percent": {"O": 76, "P": 24}}, {"branches": 1, "range_cm-1": [1157, 1159], "kinetic_energy_percent": {"O": 69, "P": 31}}, {"branches": 3, "range_cm-1": [1256, 1282], "kinetic_energy_percent": {"O": 54, "P": 46}}, {"branches": 1, "range_cm-1": [1295, 1333], "kinetic_energy_percent": {"O": 53, "P": 47}}], "zero_point_energy_meV_per_atom": 89.2, "vibrational_free_energy_meV_per_atom": {"50 K": 89, "100 K": 87, "200 K": 77, "298 K": 60, "600 K": -22, "1000 K": -183}, "vibrational_entropy_J_per_K_mol_atoms": {"50 K": 1.8, "100 K": 5.8, "200 K": 13.2, "298 K": 19.2, "600 K": 32.6, "1000 K": 44.2}, "isochoric_heat_capacity_J_per_K_mol_atoms": {"50 K": 3.7, "100 K": 8.1, "200 K": 13.3, "298 K": 16.6, "600 K": 21.5, "1000 K": 23.5}, "isochoric_specific_heat_at_298_K_J_per_g_K": 0.654, "mean_on_site_force_constant_N_per_m": {"K": 33, "Sr": 124, "P": 1033, "O": 378}, "rms_displacement_along_one_axis_at_298_K_Å": {"K": 0.152, "Sr": 0.091, "P": 0.09, "O": 0.112}, "rms_displacement_along_one_axis_at_0_K_Å": {"K": 0.067, "Sr": 0.041, "P": 0.044, "O": 0.062}, "rms_displacement_by_axis_at_298_K_Å": {"K": {"c": 0.132, "perpendicular to c": 0.162}, "Sr": {"c": 0.094, "perpendicular to c": 0.09}, "P": {"c": 0.092, "perpendicular to c": 0.09}, "O": {"c": 0.111, "perpendicular to c": 0.113}}}, "structure": {"cell": {"a": 7.441, "c": 10.166}, "sites": [["K", "4e", 0, 0, 0.1738], ["Sr", "2c", 0, 0.5, 0.25], ["P", "8g", 0.1585, 0.2193, 0.5338], ["O", "8g", 0.0535, 0.8045, 0.565], ["O", "8g", 0.1135, 0.6926, 0.0416], ["O", "8g", 0.1888, 0.752, 0.337]], "relaxed_in": "r²SCAN", "starting_structure": "a measured one from the Crystallography Open Database"}, "ground_state": {"method": "r²SCAN", "program": "dft", "energy_above_hull_meV_per_atom": 0, "magnetic_order": "none"}, "notes_on_the_results": {"notes": ["The zone's boundary is listed only where a wave doubles the cell. The softest mode there has 42% of its kinetic energy on O, 26% on P, 18% on Sr and 13% on K, and moves the atoms mostly perpendicular to c."]}, "run_times": {"this_property": ["r²SCAN single point (19 atoms, 4×4×4 k-mesh): 22 s on 4 vCPUs (AMD EPYC).", "r²SCAN single point, 131 runs: from 6 s (19 atoms, 4×4×4 k-mesh) to 27 s (38 atoms, 32 k-points) on 16 vCPUs, summing to 32 min.", "r²SCAN DFPT permittivity and Born charges with their ground state (19 atoms, 45 k-points, further k-points of its own for the field's response): 10 s on 16 vCPUs (AMD EPYC).", "phonopy, phonon spectrum and thermal properties from given force constants (19 atoms): 9 s on 4 vCPUs (AMD EPYC).", "phonopy, phonon density of states from given force constants (19 atoms): 5 s on 4 vCPUs (AMD EPYC).", "phonopy, phonon dispersion from given force constants (19 atoms): 2 s on 4 vCPUs (AMD EPYC).", "Together these used 8.7 vCPU-hours."]}}